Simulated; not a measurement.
{"formula": "Fe2Rh5Ir5", "space_group": "P-1", "property": "magnetic ground state among collinear orders", "method": {"name": "r²SCAN", "program": "dft", "known_error": "On metals of V to Ni other than oxides and halides in our tests, it told rightly whether a magnet has a net moment or is an antiferromagnet in 82 of 96, made strong magnets' net moments 14% too large on average, and gave moments to 13 of 22 that have no magnetic order. Its competing phases and elements may have used any of our builds. Put on one zero, their energies agreed within 0.13 meV per atom in nine of ten, but about one magnetic run in fifty ended in another state."}, "notes": ["The moments are spins alone, and a site's is that within a sphere whose radius is about 0.4 of its atom's shortest bond.", "A label such as Rh2 counts that element's sites, in the structure's order.", "The values with spin–orbit coupling rest on a further run, with no atom moved and the spins started along c. All the others leave it out.", "r²SCAN puts the magnetic metals Cr, Fe and Co too low in energy beside many of their compounds, so one that has been made can seem unstable, most of all where that element is among its competing phases.", "Plain r²SCAN's moments in the antiferromagnetic metals that we tested were about right where the measured ones are large, but 1 to 2 μB too high where those are about 2 μB or less. Plain r²SCAN also gives moments, small or large, to many metals that have no magnetic order."], "caution": "Some of these results are doubtful; see the notes after them.", "values": {"magnetic_order": "antiferromagnetic", "kind_of_order_is_decided_in_this_method": true, "net_moment_μB_per_formula_unit": 0.0, "site_moments_μB": {"Fe": [3.25, -3.25], "Rh2": [0.11, -0.11], "Ir2": [0.07, -0.07]}, "with_spin_orbit": {"sizes_of_spin_moments_μB": {"Fe": 3.24}}, "without_it_on_the_same_k_points": {"sizes_of_spin_moments_μB": {"Fe": 3.25}}, "list_of_orders": [{"order": "spins opposed in half of the Fe–Fe pairs at 4.66 Å, none at 7.10 Å, half at 7.13 Å and all at 7.14 Å", "energy_meV_per_magnetic_atom": -55}, {"order": "the ground state's order (spins opposed in 5/8 of the Fe–Fe pairs at 4.66 Å, all at 7.10 Å, none at 7.13 Å and none at 7.14 Å)", "energy_meV_per_magnetic_atom": -53}, {"order": "spins opposed in 1/4 of the Fe–Fe pairs at 4.66 Å, all at 7.10 Å, all at 7.13 Å and all at 7.14 Å", "energy_meV_per_magnetic_atom": -48}, {"order": "spins opposed in 5/8 of the Fe–Fe pairs at 4.66 Å, none at 7.10 Å, half at 7.13 Å and none at 7.14 Å", "energy_meV_per_magnetic_atom": -47}, {"order": "parallel spins", "energy_meV_per_magnetic_atom": 0}]}, "structure": {"cell": {"a": 4.654, "b": 4.661, "c": 8.903, "alpha": 94.7, "beta": 95.23, "gamma": 119.98}, "sites": [["Fe", "2i", 0.0879, 0.412, 0.2507], ["Rh", "1a", 0, 0, 0], ["Rh", "2i", 0.1618, 0.8302, 0.4998], ["Rh", "2i", 0.4175, 0.0788, 0.2497], ["Ir", "1h", 0.5, 0.5, 0.5], ["Ir", "2i", 0.2503, 0.2563, 0.7495], ["Ir", "2i", 0.3319, 0.6622, 0.9986]], "relaxed_in": "r²SCAN", "starting_structure": "a calculated one from the Alexandria database"}, "ground_state": {"method": "r²SCAN", "program": "dft", "energy_above_hull_meV_per_atom": 29}, "notes_on_the_results": {"notes": ["By their coarse meshes of k-points, the list's energies can be several meV off.", "Spins are opposed in 5/8 of the Fe–Fe pairs at 4.66 Å and in all at 5.31 Å. The spins form (1 0 −1) layers 1.3 to 2.6 Å apart, two up and two down.", "This is the lowest state found from 17 collinear starts. The list's distances and energies, per Fe, are from rougher runs with fewer k-points, on the structure relaxed from parallel spins. With the two compared states relaxed and with the full k-points, this state lies 55 meV per Fe below parallel spins. The order that is lowest in the list ends 0.3 meV per Fe above this one. The list leaves out further states, from −37 up."]}}